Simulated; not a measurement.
{"formula": "SrCu4TiO(PO4)4", "space_group": "P42_12", "property": "electric field gradients and quadrupole couplings", "method": {"name": "r²SCAN+U (U = 3 eV on Cu and 1.4 eV on Ti)", "program": "dft", "known_error": "In our tests on 74 crystals, none a known magnet or with a U, 83 quadrupole couplings lay typically 10% from the measured ones, but small ones can be far off, and in four salts with nearly degenerate d orbitals Fe's Mössbauer splittings were mostly 1.6 to 3 times too large."}, "notes": ["The gradients are for atoms at rest. Vzz is the tensor's principal value of largest size. A coupling is the size of eQVzz/h, for the isotope's tabulated quadrupole moment Q (Stone, IAEA, INDC(NDS)-0833, 2021). A site's number counts its element's sites in the structure's order.", "The gradients are those of the magnetic state, whose order, uneven filling of the orbitals or slight distortion can give a site a gradient or an asymmetry that the structure's symmetry forbids. Where it makes a site's atoms differ, the largest is given. An NQR line leaves out the hyperfine field of that order, which would split it.", "The remaining notes are on the crystal's structure and ground state.", "In our tests on ten oxides and oxychlorides of divalent Cu, the gap in r²SCAN with a U missed measured ones by 0.4 eV on average, and was from 1.0 too narrow to 0.4 too wide.", "r²SCAN+U can choose the wrong magnetic order, or give one to a crystal that really has none."], "caution": "Some of these results are doubtful; see the notes after them.", "values": {"sites": {"Sr": {"Vzz_1e21_V_per_m2": 5.44, "asymmetry": 0.65, "isotope": "87Sr", "quadrupole_coupling_size_MHz": 40.1, "highest_NQR_line_MHz": 6.45}, "Cu": {"Vzz_1e21_V_per_m2": -13.4, "asymmetry": 0.04, "Vzz_axis": "at 84° to its shortest bond (to O)", "isotope": "63Cu", "quadrupole_coupling_size_MHz": 71.2, "highest_NQR_line_MHz": 35.6}, "Ti": {"Vzz_1e21_V_per_m2": 0.58, "asymmetry": 0.0, "isotope": "49Ti", "quadrupole_coupling_size_MHz": 3.43, "highest_NQR_line_MHz": 0.736}, "P": {"Vzz_1e21_V_per_m2": 1.78, "asymmetry": 0.64}, "O1": {"Vzz_1e21_V_per_m2": -0.33, "asymmetry": 0.0, "isotope": "17O", "quadrupole_coupling_size_MHz": 0.205, "highest_NQR_line_MHz": 0.061}, "O2": {"Vzz_1e21_V_per_m2": 9.24, "asymmetry": 0.26, "isotope": "17O", "quadrupole_coupling_size_MHz": 5.72, "highest_NQR_line_MHz": 1.69}, "O3": {"Vzz_1e21_V_per_m2": 9.07, "asymmetry": 0.54, "isotope": "17O", "quadrupole_coupling_size_MHz": 5.62, "highest_NQR_line_MHz": 1.6}, "O4": {"Vzz_1e21_V_per_m2": -9.97, "asymmetry": 0.87, "isotope": "17O", "quadrupole_coupling_size_MHz": 6.17, "highest_NQR_line_MHz": 1.67}, "O5": {"Vzz_1e21_V_per_m2": 8.87, "asymmetry": 0.67, "isotope": "17O", "quadrupole_coupling_size_MHz": 5.49, "highest_NQR_line_MHz": 1.53}}}, "structure": {"cell": {"a": 9.523, "c": 7.027}, "sites": [["Sr", "2a", 0, 0, 0], ["Cu", "8g", 0.0197, 0.2688, 0.3974], ["Ti", "2c", 0, 0.5, 0.9866], ["P", "8g", 0.1834, 0.7267, 0.7442], ["O", "2c", 0, 0.5, 0.2304], ["O", "8g", 0.0947, 0.6731, 0.9107], ["O", "8g", 0.1145, 0.8457, 0.2638], ["O", "8g", 0.1313, 0.6575, 0.5551], ["O", "8g", 0.1616, 0.187, 0.2327]], "relaxed_in": "r²SCAN+U (U = 3 eV on Cu and 1.4 eV on Ti)", "starting_structure": "a measured one from the Crystallography Open Database"}, "ground_state": {"method": "r²SCAN+U", "program": "dft", "energy_above_hull_meV_per_atom": 0, "magnetic_order": "antiferromagnetic"}, "notes_on_the_results": {"notes": ["Among the atoms of Cu, Vzz lies along 8 different directions.", "By Löwdin's projections, Cu's d orbitals hold 9.24 electrons, and dxy + dx²−y² − (dxz + dyz)/2 − dz² is −0.67, with z along the axis of Vzz. These counts move charge from anions to cations, so they compare only between sites with like neighbours, and to about 0.03 electron. A positive imbalance makes Vzz more positive, but uneven p orbitals, which aren't counted, often outweigh it.", "Where the asymmetry is near 1, Vzz's sign and axis say little.", "The remaining notes are on the crystal's structure and ground state.", "In rougher runs, whose k-points may differ, another magnetic order has nearly the lowest one's energy, and a gap in r²SCAN+U that is about 0.5 eV narrower.", "The electrons with a U may settle in several states, and this is the lowest that a search found in this cell."]}, "run_times": {"this_property": ["r²SCAN+U single point with electric field gradients (54 atoms, 72 k-points, spin-polarised): 2.4 min on 16 vCPUs (AMD EPYC).", "r²SCAN+U single point (54 atoms, 72 k-points, spin-polarised): 3.6 min on 16 vCPUs (AMD EPYC).", "Together these used 96 vCPU-minutes."]}}